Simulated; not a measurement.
{"step": "Ru(hfac)2(CO)2* + H* → Ru(hfac)(CO)2* + Hhfac*", "abbreviations": {"Hhfac": "hexafluoroacetylacetone (enol), C5H2O2F6", "hfac": "hexafluoroacetylacetonate, C5HO2F6"}, "face": "Ru(0001)", "about": "Part of a network of reactions for the thermal atomic layer deposition of Ru on itself. The slab was cut from the crystal at rev-vdW-DF2's lattice (a = 2.711, c = 4.276 Å), and is 6.4 Å thick, with its lowest 50% of atoms held. In rev-vdW-DF2's tests of this slab with Cl, CO and an adatom, a finer k-mesh than the energies' moved an energy of adsorption by up to 0.01 eV (0.5%), a wider cell (where the site was the same) by 0.01 eV (0.6%), and more held layers by 0.07 eV (3.3%), where the percentages are of those energies' mean size.", "method": "Plane-wave PAW DFT in our DFT code. rev-vdW-DF2 made the structures and vibrations, from starts that learned potentials proposed, and r²SCAN+rVV10, optB88-vdW and RPBE are single points on those structures. optB88-vdW is close kin to rev-vdW-DF2, so their agreement shows little, and RPBE has no dispersion, so it binds large fragments too weakly. A star marks what is adsorbed. Each fragment is alone in its cell on a clean face, where a film that grows is crowded and rough. Energies are electronic, with no zero-point energy unless they say so. The slab is Ru100, with its lowest 50 atoms held, in a cell of 1.59 nm² by 27.5 Å, with a dipole correction. Its k-mesh is 2×2 shifted for structures and 3×3 shifted for energies, which are extrapolated from a Gaussian smearing of 0.2 eV. Each energy had a search for lower electronic states. rev-vdW-DF2's also tested for a magnet, and the other methods have spin only where it found one. Wavenumbers are with the slab held still, so by the reduced mass the stretch of a bond to one of its atoms is too low, by up to about half where that atom is much the lighter. Reactants and products are each at their lowest found, and apart, from runs that aren't among those timed here. For a metal complex that any cycle doses, a whole silane, H2, O2, O3 and N2O, that is only among the forms in which it lands from the gas. Atoms count as bonded within 1.22 times the sum of their covalent radii plus 0.1 Å, and hollows of different stacking aren't told apart.", "search": "The learned potential PET-MAD began 64 scans, and refined the lowest. Another learned potential climbed from 32 copies of the lowest tops. DFT tried 3 of the lowest paths, and a lower one may exist. Moves between sites and conformers are taken to be faster than the step. One calculator jumped between all these structures, which is the likely cause of any warning on its trajectory's energy.", "known_errors": ["Against 15 barriers of small molecules on Ru, Rh, Ir and NiAl, derived from measurements (three are those of functionals that match molecular beams, one of them RPBE), the mean absolute error was 0.41 eV (46% of the mean size) in rev-vdW-DF2, 0.50 (55%) in r²SCAN+rVV10, 0.35 (39%) in optB88-vdW and 0.16 (18%) in RPBE. On average rev-vdW-DF2 put the 7 from the gas 0.56 eV (77%) too low, the 5 splittings on the surface 0.29 eV (31%) too low and the 3 recombinations 0.28 eV (22%) too high. In rev-vdW-DF2, 29 differences between them of over 0.2 eV (0.87 on average) were 58% off, and 86% had the right sign. So rev-vdW-DF2 missed our pass mark (0.2 eV and 25%, with differences under 50% off and 85% right in sign). RPBE met it. Trends between faces are barely tested. No measured case had a halogen, a precursor or a large ligand, or was on Mo or a silicide.", "In all 26 whole reactions that were checked against tabulated enthalpies (of metal halides, carbonyls and RuO₄), all four methods put the way from the gaseous precursor to the film too far uphill, by a mean 1.6 to 1.9 eV a molecule (47% to 57% of the mean size). Their spread doesn't show this error, and how it's shared among the steps is unknown.", "A random 162 steps were searched again on PET-MAD alone, about three times as hard and from another seed. In rev-vdW-DF2 its top was over 0.1 eV lower (about 14% of a typical barrier) in 24, and that much higher in 11. Only 10 of the lower ones were converged saddles that lead to the products, and those were at most 0.5 eV lower.", "As a test of the program alone, VASP made r²SCAN+rVV10 single points on the same structures for 1099 steps of smaller fragments without spin. Its barriers differed from our DFT code's by a mean 0.004 eV (0.6% of their mean size), and by at most 0.03."], "outcome": "On the lowest proposed path DFT couldn't converge this step's saddle, so the barrier is only an estimate, which may be too high or too low. The top is no stationary point: DFT relaxed it with its reacting coordinates held where PET-MAD's path was highest, and with springs on any other bond within the adsorbate that was about to part. Its distances from the slab were held too, as a first relaxation slid away from that point or was otherwise unsound. ", "reaction_energy_eV": {"rev-vdW-DF2": -1.21, "r²SCAN+rVV10": -1.16, "optB88-vdW": -0.97, "RPBE": -1.06, "range": "0.24 eV, 22% of their mean size (0.24 eV without RPBE)", "signs": "agree"}, "in_rev-vdW-DF2": {"apart": {"Ru(hfac)2(CO)2*": "O to 1 Ru (×3); C to 1 Ru (×5)", "H*": "H to 3 Ru", "Ru(hfac)(CO)2*": "Ru to 3 Ru; C to 1 Ru (×4); O to 1 Ru (×2); C to 2 Ru", "Hhfac*": "O to 1 Ru (×2); C to 1 Ru (×3)"}, "at_the_top": {"bonds_to_the_slab_Å": {"Ru1–Ru(s)": [2.79, 2.8, 2.82], "C2–Ru(s)": [2.13, 2.26, 2.42], "O3–Ru(s)": [2.15], "O20–Ru(s)": [2.16, 2.33, 2.37], "C21–Ru(s)": [2.16], "C22–Ru(s)": [2.22], "C24–Ru(s)": [2.15], "O25–Ru(s)": [2.1], "H34–Ru(s)": [1.72, 1.94]}, "own_bonds_Å": {"Ru1–C2": 1.93, "C2–O3": 1.24, "Ru1–C4": 1.86, "C4–O5": 1.16, "Ru1–O6": 2.09, "O6–C7": 1.27, "C7–C8": 1.39, "C8–C10": 1.4, "Ru1–O11": 2.15, "C10–O11": 1.26, "C10–C12": 1.55, "C12–F13": 1.35, "C12–F14": 1.35, "C12–F15": 1.35, "C7–C16": 1.54, "C16–F17": 1.35, "C16–F18": 1.34, "C16–F19": 1.35, "O20–C21": 1.36, "C21–C22": 1.47, "C22–C24": 1.47, "C24–O25": 1.35, "C24–C26": 1.54, "C26–F27": 1.34, "C26–F28": 1.39, "C26–F29": 1.35, "C21–C30": 1.53, "C30–F31": 1.35, "C30–F32": 1.38, "C30–F33": 1.35}, "bader_charge_e": -1.98, "bader_charges_e": {"Ru1": 0.87, "C2": 0.45, "O3": -1.04, "C4": 0.95, "O5": -1.09, "O6": -1.07, "C7": 0.81, "C8": -0.01, "C10": 0.83, "O11": -1.07, "C12": 1.77, "F13": -0.61, "F14": -0.63, "F15": -0.62, "C16": 1.77, "F17": -0.62, "F18": -0.63, "F19": -0.62, "O20": -1.02, "C21": 0.5, "C22": -0.11, "C24": 0.55, "O25": -1.0, "C26": 1.69, "F27": -0.62, "F28": -0.63, "F29": -0.64, "C30": 1.74, "F31": -0.61, "F32": -0.64, "F33": -0.64}, "work_function_eV": {"clean": 5.29, "with_it": 5.41}, "d_band_centre_of_the_bonded_atoms_when_clean_eV": -1.46, "largest_move_of_a_slab_atom_Å": 0.16, "wavenumbers_cm-1": "288i 86i 28i 14i 12 34 37 41 46 50 55 61 68 70 77 86 102 109 114 122 127 139 142 152 173 198 205 213 227 235 248 251 258 280 283 295 303 315 325 343 345 369 373 396 405 439 449 457 462 474 483 488 492 500 511 546 557 566 566 584 594 620 653 656 697 702 720 742 748 767 794 806 873 899 925 932 995 1010 1031 1070 1081 1091 1104 1107 1129 1137 1157 1164 1190 1197 1208 1261 1281 1374 1385 1443 1451 1520 1585 1962 3023 3169"}}, "notes": ["Ru(hfac)2(CO)2* is taken as it lands from the gas, with no full bond from its Ru to the slab. A form with one may be much lower, and may be the one in which it lands on another face.", "Whatever has over nine atoms other than H is in a wider cell than the rest. Each energy is taken against its own cell's clean slab."], "run_times": ["a search for a fragment's poses with the learned potential PET-MAD (133 atoms): 2,227 s on 16 vCPUs (AMD EPYC).", "a search for a step's saddles with the learned potential PET-MAD (134 atoms): 9,322 s on 16 vCPUs (Intel Xeon).", "rev-vdW-DF2 search for a saddle and its ends in our DFT code, with the learned potential PET-MAD choosing the steps (134 atoms): 22,322 s on 16 vCPUs (AMD EPYC).", "rev-vdW-DF2 relaxation of a slab in our DFT code (100 atoms): 82 s on 16 vCPUs (AMD EPYC).", "rev-vdW-DF2 single point on a slab in our DFT code, with a search for lower electronic states, 2 runs (100 atoms): 43 to 1,062 s each on 16 vCPUs (AMD EPYC).", "r²SCAN+rVV10 single point on a slab in our DFT code, with a search for lower electronic states, 2 runs (100 to 134 atoms): 330 to 699 s each on 16 vCPUs (AMD EPYC).", "optB88-vdW single point on a slab in our DFT code, with a search for lower electronic states, 2 runs (100 to 134 atoms): 94 to 183 s each on 16 vCPUs (AMD EPYC).", "RPBE single point on a slab in our DFT code, with a search for lower electronic states, 2 runs (100 to 134 atoms): 73 to 175 s each on 16 vCPUs (AMD EPYC).", "searches for saddles and their ends with a learned potential, and not DFT (134 atoms): 46 s on one shared H100.", "rev-vdW-DF2 relaxation of a held top in our DFT code, with the learned potential PET-MAD choosing the steps (134 atoms): 385 s on 16 vCPUs (AMD EPYC).", "a run of our DFT code that needed more memory (134 atoms): 423 s on 16 vCPUs (AMD EPYC).", "rev-vdW-DF2 single point on a slab in our DFT code, with a search for lower electronic states (134 atoms): 448 s on 32 vCPUs (AMD EPYC).", "rev-vdW-DF2 force constants of an adsorbate by finite differences in our DFT code, 6 runs (134 atoms): 1,213 to 3,236 s each on 16 vCPUs (AMD EPYC, Intel Xeon)."]}